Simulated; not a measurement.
{"formula": "YRhGa3Ge", "space_group": "I4mm", "property": "orbital make-up of the electronic states", "method": {"name": "r²SCAN, with Löwdin's projections of the states", "program": "our DFT code", "known_error": "In our tests on 61 crystals, our DFT code and VASP agreed within 0.05 eV on a centre and 1 point on a share nine times in ten, but another choice of orbitals often changes a share by 10 to 60% of itself, and typically moves a centre by 0.1 eV, or by 0.3 for an early metal's d and 0.7 for a metal's p."}, "notes": ["Our DFT code projects the states on free atoms' orbitals, made orthogonal by Löwdin's method, and our own script averages over energy, so counts and shares are approximate.", "A shell's centre is the mean energy of the middle 80% of its filled states, over all its element's atoms, and its marks are the means around their 10% and 90% points. Its count includes its share of the bonds, so a formally empty shell has one too.", "Energies are from the Fermi level, and states are counted down to −12 eV, or −17 for Y 4d, Ga 4s, Ga 4p, Ge 4s and Ge 4p. A shell may have gaps between its marks, so its centre is a mean and needn't be a level. Weight in a distant band can pull a mark far out, and the centre too.", "Densities of states are of both spins, and are converged to about 5%, except beside narrow peaks and in dips. Those at the Fermi level are averaged over about 0.1 eV, so beside a steep edge they take in its tail.", "The rest of the states lies in shells that aren't named, such as most elements' outer s, or in no orbital, as between the atoms. Most metals' empty p shells aren't projected on, so their neighbours' counts and shares take in part of that weight.", "The d shell of Y is wide enough to take in part of the neighbours' states, so its weight in the filled states and at the Fermi level can be too high."], "structure": {"cell": {"a": 4.25, "c": 24.384}, "sites": [["Y", "2a", 0, 0, 0], ["Y", "2a", 0, 0, 0.2917], ["Rh", "2a", 0, 0, 0.1408], ["Rh", "2a", 0, 0, 0.8617], ["Ga", "4b", 0, 0.5, 0.0863], ["Ga", "4b", 0, 0.5, 0.196], ["Ga", "4b", 0, 0.5, 0.4071], ["Ge", "2a", 0, 0, 0.4984], ["Ge", "2a", 0, 0, 0.7653]], "relaxed_in": "r²SCAN", "starting_structure": "a calculated one, made by putting other elements into a structure from the Materials Project or the Crystallography Open Database and relaxing it with the learned potential PET-OMat"}, "values": {"filled_shells": {"Y 4d": {"electrons_per_atom": 2.2, "centre_eV": -2.95, "lower_mark_eV": -7.7, "upper_mark_eV": -0.5}, "Rh 4d": {"electrons_per_atom": 8.4, "centre_eV": -3.17, "lower_mark_eV": -5.2, "upper_mark_eV": -1.5}, "Ga 4s": {"electrons_per_atom": 1.1, "centre_eV": -6.78, "lower_mark_eV": -9.9, "upper_mark_eV": -2.6}, "Ga 4p": {"electrons_per_atom": 2.0, "centre_eV": -3.83, "lower_mark_eV": -8.8, "upper_mark_eV": -0.8}, "Ge 4s": {"electrons_per_atom": 1.3, "centre_eV": -8.75, "lower_mark_eV": -10.8, "upper_mark_eV": -4.6}, "Ge 4p": {"electrons_per_atom": 2.8, "centre_eV": -3.25, "lower_mark_eV": -7.1, "upper_mark_eV": -1.1}}, "states_at_the_fermi_level_per_eV_per_atom": 0.25, "mean_states_per_eV_per_atom_in_ranges_from_the_fermi_level": {"−1.5 to 0 eV": 0.36, "−0.3 to 0 eV": 0.28, "0 to 0.3 eV": 0.31, "0 to 1.5 eV": 0.34}, "shares_at_the_fermi_level_percent": {"Ga 4p": 32, "Y 4d": 22, "Rh 4d": 17, "Ge 4p": 13, "Ga 4s": 9, "Ge 4s": 2, "the rest": 4}, "states_at_the_fermi_level_per_eV_per_atom_of_its_element": {"Y 4d": 0.34, "Rh 4d": 0.26, "Ga 4s": 0.047, "Ga 4p": 0.16, "Ge 4s": 0.029, "Ge 4p": 0.2}}, "ground_state": {"method": "r²SCAN", "program": "our DFT code", "energy_above_hull_meV_per_atom": 56, "magnetic_order": "none"}, "notes_on_the_results": {"notes": ["Within 1.5 eV of the Fermi level the density of states, per eV and atom and averaged over about 0.1 eV, is highest (0.49) at the lower end of that range. Within 1.5 eV of the Fermi level it is lowest (0.15) at +1.40 eV."]}, "run_times": {"this_property": ["Our DFT code, r²SCAN single point with density of states (12 atoms, 9×9×9 k-mesh, 16×16×16 k-mesh for the density of states): 88 s on 16 vCPUs (AMD EPYC)."]}}